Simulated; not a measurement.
{"formula": "Tl2PbS2", "space_group": "P-3m1", "property": "one free layer's structure and bands, and the energy to peel it off the crystal", "method": {"name": "r²SCAN+rVV10, with HSE06 for the gap that is marked so", "program": "dft", "known_error": "In our tests its exfoliation energies lay within the wide scatter of measurements for three crystals and 35% under the one measurement for a fourth, the gaps of 11 monolayers were on average a fifth narrower than tunnelling spectra give on a substrate (which itself narrows them), and the ionisation energies of three dichalcogenides were within 0.15 eV of the usual values on a substrate, so that with the narrow gaps their affinities came out 0.4 to 0.6 eV too large, while wide-gap BN's ionisation energy was 1.5 eV too small. Those tests were all without HSE06."}, "notes": ["The layer's other figures leave out spin–orbit coupling.", "The layer was relaxed with about 14 Å of vacuum between its images, keeping its symmetry, and wasn't tested for distortions or unstable vibrations. Its cell is converged to about 0.3% by its stress, with any steps made between relaxations in fixed cells.", "The space group and the ground state are the bulk crystal's, as are the sizes of the errors in the later notes, though their warnings about the method hold for the layer too."], "caution": "Some of these results are doubtful; see the notes after them.", "structure": {"free_layer": {"layer_group_in_its_standard_setting": "p-3m1", "cell": {"a": 4.114, "b": 4.114, "gamma": 120.0}, "columns": ["element", "x", "y", "height_Å"], "atoms": [["Tl", 0.3333, 0.6667, -3.445], ["Tl", 0.6667, 0.3333, 3.445], ["Pb", 0.0, 0.0, 0.0], ["S", 0.6667, 0.3333, -1.749], ["S", 0.3333, 0.6667, 1.749]], "relaxed_in": "r²SCAN+rVV10"}, "bulk_crystal": {"cell": {"a": 4.147, "c": 9.602}, "sites": [["Tl", "2d", "1/3", "2/3", 0.3543], ["Pb", "1a", 0, 0, 0], ["S", "2d", "1/3", "2/3", 0.8198]], "relaxed_in": "r²SCAN+rVV10", "starting_structure": "a calculated one from the Open Quantum Materials Database"}}, "values": {"exfoliation_energy_meV_per_Å2": 22.5, "exfoliation_energy_meV_per_atom": 67, "exfoliation_energy_from_a_better_stacking_meV_per_Å2": 22.8, "layer_band_gap_eV": 1.13, "layer_gap_is_direct": false, "layer_least_direct_gap_eV": 1.49, "layer_valence_top_at": "a point 0.1 of the way from Γ to M", "layer_conduction_bottom_at": "M", "layer_band_gap_hse06_eV": 1.39, "layer_band_gap_with_spin_orbit_eV": 0.91, "layer_ionisation_energy_eV": 4.28, "layer_electron_affinity_eV": 3.15, "layer_magnetic_order": "none", "layer_thickness_between_outermost_nuclei_Å": 6.89, "layer_strain_when_freed_percent": -0.8, "layer_spacing_in_the_crystal_Å": 9.6, "shortest_contact_between_layers_Å": 3.68}, "ground_state": {"method": "r²SCAN+rVV10", "program": "dft", "energy_above_hull_meV_per_atom": 6, "magnetic_order": "none"}, "notes_on_the_results": {"notes": ["By an estimate from runs of rigid layers, the crystal would gain 0.3 meV/Å² by sliding its layers to another stacking.", "Where the edges lie is less sure than the gap, since other valleys may come close.", "In HSE06, by the DFT code, at the same positions and without spin–orbit coupling, the layer's gap is 1.39 eV, indirect by 0.34 eV. The crystal's gap in HSE06 is 0.17 eV.", "In the DFT code's r²SCAN+rVV10, the layer's gap is 0.91 eV with spin–orbit coupling and 1.13 eV without.", "The shortest contact between the crystal's layers is Tl–Tl, which may be partly a chemical bond, unlike those in the van der Waals crystals of our tests.", "The remaining notes are on the crystal's structure and ground state.", "The ground state's bands, in r²SCAN+rVV10, touch or overlap only slightly, and that functional can close a real gap."]}, "run_times": {"this_property": ["r²SCAN+rVV10 single point, 7 runs (5 atoms): from 4 s (36 k-points, cell with vacuum) to 18 s (1,372 k-points) on 4 vCPUs (AMD EPYC), summing to 70 s.", "r²SCAN+rVV10 single point (5 atoms, 1,372 k-points): 15 s on 16 vCPUs (AMD EPYC).", "r²SCAN+rVV10 relaxation in a fixed cell, 3 runs (5 atoms, 196 k-points, cell with vacuum): from 5 s to 9 s (both of those: 5 steps) on 16 vCPUs (AMD EPYC), summing to 23 s.", "r²SCAN+rVV10 single point with band energies, 6 runs (5 atoms, 36 k-points, cell with vacuum): from 4 s (bands at 19 k-points) to 9 s (bands at 32 k-points) on 4 vCPUs (AMD EPYC), summing to 38 s.", "HSE06 single point with band energies (5 atoms, 98 k-points, bands at 3 k-points, cell with vacuum): 24 s on 16 vCPUs (AMD EPYC).", "HSE06 single point with band energies, 2 runs (5 atoms, 144 k-points): 10 s (bands at 2 k-points) and 11 s (bands at 3 k-points) on 16 vCPUs (AMD EPYC).", "r²SCAN+rVV10+SOC single point with band energies (5 atoms, 25 k-points, bands at 9 k-points, cell with vacuum): 10 s on 4 vCPUs (AMD EPYC).", "r²SCAN+rVV10+SOC single point with band energies (5 atoms, 25 k-points, with a search for the band edges over many further k-points, cell with vacuum): 6 s on 16 vCPUs (AMD EPYC).", "Together these used 32 vCPU-minutes."]}}